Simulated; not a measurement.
{"material": "amorphous Ca₅₀Si₅₀ oxide", "nominal_atomic_percent": {"Ca": 20.0, "O": 60.0, "Si": 20.0}, "how_its_cells_were_made": "The learned potential PET-MAD-S 1.6 cooled 6 melts of about 100 atoms (starting temperature 3700 to 4100 K) at 82 to 90 K/ps, with its pressure corrected to DFT's, to 45% of their starting temperature, and then to 300 K in a few ps. VASP, in r²SCAN+rVV10 without spin, then relaxed each glass's atoms and volume at 0 K. Springs kept the hot anions from pairing. So fast a quench leaves more disorder than a real glass has, and the composition may really crystallise or unmix.", "cell": "Number 5 of 6. One cell's values scatter about the glass's.", "atoms_in_the_cell": {"Ca": 20, "O": 60, "Si": 20}, "structure": {"method": "A learned potential's quench, last relaxed in r²SCAN+rVV10 by our DFT code.", "cubic_cell_side_angstrom": 11.048, "positions_angstrom": {"Ca": [[1.4, 1.76, 5.04], [4.51, 0.83, 3.71], [6.27, 1.66, 0.1], [4.54, 7.34, 8.41], [8.5, 6.11, 3.61], [2.2, 7.29, 10.68], [10.56, 1.26, 1.89], [10.16, 3.77, 7.08], [7.16, 9.76, 9.56], [10.1, 4.67, 10.22], [8.6, 7.83, 6.68], [7.93, 2.08, 4.02], [4.76, 0.79, 7.46], [3.02, 4.63, 4.66], [9.21, 0.18, 7.06], [7.14, 4.63, 5.93], [10.45, 8.24, 1.24], [3.3, 2.95, 1.79], [2.73, 9.16, 6.36], [5.21, 9.12, 1.53]], "O": [[1.71, 9.67, 1.88], [9.48, 10.15, 1.83], [10.5, 4.74, 2.78], [2.24, 7.33, 8.18], [5.01, 0.35, 9.75], [10.78, 7.81, 7.67], [6.94, 6.79, 5.24], [6.99, 10.34, 0.78], [6.09, 6.82, 1.42], [4.53, 7.73, 6.15], [1.72, 1.14, 0.75], [6.91, 7.71, 8.44], [7.54, 0.8, 8.59], [2.2, 3.5, 10.66], [1.19, 6.7, 5.85], [6.07, 2.81, 7.92], [0.18, 8.58, 10.22], [8.63, 3.27, 8.93], [2.1, 4.74, 2.49], [0.73, 6.94, 3.11], [5.0, 8.79, 10.33], [5.86, 5.34, 8.31], [8.67, 6.74, 1.42], [0.77, 3.95, 5.12], [5.94, 8.95, 4.17], [10.83, 2.63, 10.95], [7.17, 4.46, 1.2], [3.68, 3.68, 8.47], [5.73, 2.35, 2.3], [2.49, 0.62, 6.83], [6.95, 4.18, 3.74], [2.73, 10.03, 10.54], [5.86, 0.29, 5.46], [9.83, 7.42, 4.81], [0.46, 6.05, 0.68], [8.2, 2.34, 6.5], [3.99, 9.7, 8.13], [1.56, 1.38, 9.22], [3.57, 7.34, 1.52], [0.03, 1.53, 7.06], [8.02, 9.82, 5.77], [3.12, 10.16, 4.22], [9.23, 9.56, 8.62], [4.75, 4.75, 2.22], [4.81, 4.31, 6.14], [7.35, 10.89, 3.39], [8.4, 5.68, 7.64], [0.37, 5.3, 8.2], [0.66, 10.2, 8.03], [3.96, 0.07, 1.59], [3.2, 2.52, 3.98], [10.15, 2.35, 3.84], [0.94, 8.97, 4.57], [4.71, 6.68, 3.77], [0.8, 0.32, 3.52], [3.67, 5.7, 10.14], [4.72, 3.27, 10.9], [9.27, 4.52, 5.07], [8.29, 1.44, 1.66], [7.68, 5.93, 10.23]], "Si": [[1.68, 10.05, 3.54], [6.16, 3.89, 2.38], [8.06, 10.89, 1.86], [7.39, 6.03, 0.78], [5.52, 7.51, 4.93], [5.03, 4.06, 7.68], [4.63, 6.38, 2.16], [7.67, 2.33, 8.07], [1.2, 0.7, 7.79], [0.93, 6.66, 7.54], [10.49, 3.88, 4.21], [4.18, 10.03, 9.7], [6.81, 10.2, 4.81], [3.64, 4.12, 10.08], [10.75, 9.05, 8.78], [7.27, 6.16, 8.66], [1.25, 2.19, 10.56], [2.55, 10.75, 0.94], [0.78, 5.55, 2.18], [0.35, 7.45, 4.63]]}}, "density": {"method": "The volume that VASP's r²SCAN+rVV10 gave after the learned potential's quench.", "known_error": "It was 4% from the measured density (root mean square) in 45 oxide glasses and dense films.", "g_per_cm3": 2.86}, "thermal_conductivity": {"method": "Calculated by the harmonic theory of Allen and Feldman, in r²SCAN+rVV10 without spin, by our plane-wave PAW DFT code. That relaxed the cell's atoms again at its volume, to 0.003 eV/Å, and found its force constants by perturbation theory, at 500 eV and Γ. They were interpolated to 4×4×4 wavevectors, with the long-ranged forces of the Born charges. A mode's diffusivity sums its couplings to the others by the heat flux, and we gave that sum's delta function a Gaussian's standard deviation of 1.2 meV, which is four spacings of the lower half of the modes. The modes have Bose–Einstein statistics, and the structure is frozen at every temperature. Anharmonicity, the long free paths of sound waves, any electrons' heat and a film's interfaces are left out.", "known_error": "It usually reads low, and it failed its check on films. For about 55 bulk oxide glasses at room temperature, it gave a median 0.8 of the measured value, and 0.65 to 1.1 for eight in ten. About a quarter of those were measured as diffusivities, which we multiplied by our own heat capacities. For 19 oxide and nitride films the median was 0.8 too, but that range was 0.5 to 1.6, and it predicted the changes between one laboratory's films no better than assuming none. In–Zn and In–Ga–Zn oxides read 0.45 to 0.75, and no oxide of Hf or Zr could be checked. Other temperatures are nearly unchecked, and the cold values can be much lower still, as Si₃N₄'s was at 100 K.", "at_300_k_w_per_m_k": 0.894, "along_x_y_and_z_at_300_k_w_per_m_k": [0.818, 0.892, 0.973], "by_temperature_w_per_m_k": {"100 K": 0.504, "150 K": 0.673, "200 K": 0.777, "250 K": 0.846, "300 K": 0.894, "400 K": 0.958, "500 K": 0.996, "600 K": 1.02}}, "dielectric_response": {"method": "Perturbation theory in r²SCAN+rVV10 by our DFT code, on a shifted 2×2×2 mesh, with the ions' part from the harmonic modes at Γ. One soft mode can dominate that part in a cell.", "known_error": "These weren't themselves checked against measurements. In 356 oxide cells both constants were a median 2% above those of a method in VASP, whose static constant erred by about 25% against measured oxides. That one was 1.6 to 1.8 times too high for five of nine films with much La or Zr, and only 0.4 to 0.6 of the four highest measured constants, those of Nb₂O₅, SrTa₂O₆, LaLuO₃ and a bismuth borate.", "electronic_dielectric_constant": 2.72, "static_dielectric_constant": 8.59, "mean_born_charges_e": {"Ca": 2.36, "O": -1.81, "Si": 3.06}}, "run_times": ["r²SCAN+rVV10 relaxation, perturbation theory with a field and Allen–Feldman sums in our DFT code (100 atoms): 457 s on 16 vCPUs (AMD EPYC)."]}